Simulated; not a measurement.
{"formula": "CaZrO3", "space_group": "R3c", "property": "Seebeck coefficient against doping and temperature", "of": {"carriers": "holes"}, "method": {"name": "Boltzmann equation at a constant relaxation time, on HSE06's bands with spin–orbit coupling, as our own script fitted them to its levels and r²SCAN's", "program": "The DFT code and BoltzTraP2 26.3.1", "known_error": "In our only tests with gaps over 1 eV in r²SCAN, on three oxides and TiCoSb, whose gaps reach 2.2 eV, it fell short of all 14 measured coefficients, typically by a third."}, "notes": ["BoltzTraP2 interpolated the bands from 177 k-points that symmetry leaves distinct, and misses further points near the edges by about 2 meV.", "Each mass is that of one parabolic band with as many holes and the same conductivity or Seebeck coefficient.", "The values without an axis are for grains of all orientations side by side.", "While one sign of carrier conducts, the coefficient depends on how the relaxation time changes with energy, and not on its length. The second set of values has scattering in proportion to the density of states, which in doped crystals missed measurements by more, nearly always falling short, and sometimes had the wrong sign.", "Doping only moves the Fermi level in the static crystal's bands, which is crude at 10²¹ per cm³. Phonon drag and polarons are left out, and whether the crystal can be so doped or so heated isn't calculated.", "The remaining notes are on the crystal's structure and ground state.", "The gap in r²SCAN is typically 20 to 30% too narrow, by our tests."], "caution": "Some of these results are doubtful; see the notes after them.", "values": {"net_doping_per_cm3": [1e+18, 1e+19, 1e+20, 1e+21], "seebeck_coefficient_microvolt_per_K": {"300 K": [797, 598, 401, 210], "600 K": [866, 668, 470, 273], "900 K": [907, 709, 511, 313]}, "seebeck_coefficient_with_scattering_by_density_of_states_microvolt_per_K": {"300 K": [713, 515, 320, 144], "600 K": [821, 622, 425, 232], "900 K": [879, 681, 483, 287]}, "seebeck_coefficient_by_axis_microvolt_per_K": {"a": {"300 K": [795, 596, 399, 208], "600 K": [861, 663, 464, 267], "900 K": [900, 702, 503, 306]}, "c": {"300 K": [802, 603, 406, 215], "600 K": [879, 680, 482, 286], "900 K": [923, 724, 526, 329]}}, "conductivity_over_relaxation_time_1e18_per_ohm_m_s": {"300 K": [0.0076, 0.076, 0.76, 7.2], "600 K": [0.0053, 0.053, 0.53, 5.1], "900 K": [0.0041, 0.041, 0.41, 4.0]}, "conductivity_over_relaxation_time_by_axis_1e18_per_ohm_m_s": {"a": {"300 K": [0.0081, 0.081, 0.81, 7.6], "600 K": [0.0055, 0.055, 0.55, 5.2], "900 K": [0.0042, 0.042, 0.41, 4.0]}, "c": {"300 K": [0.0066, 0.066, 0.66, 6.3], "600 K": [0.0049, 0.049, 0.49, 4.7], "900 K": [0.0041, 0.041, 0.41, 4.0]}}, "fermi_level_below_the_valence_band_top_eV": {"300 K": [-0.17, -0.11, -0.05, 0.01], "600 K": [-0.41, -0.29, -0.17, -0.05], "900 K": [-0.67, -0.49, -0.31, -0.13]}, "conductivity_mass_in_electron_masses": {"300 K": [3.7, 3.7, 3.7, 3.9], "600 K": [5.3, 5.3, 5.4, 5.6], "900 K": [6.8, 6.8, 6.8, 7.0]}, "seebeck_mass_in_electron_masses": {"300 K": [10, 10, 10, 10], "600 K": [9.0, 9.0, 9.0, 8.8], "900 K": [8.2, 8.2, 8.2, 8.1]}, "highest_power_factor_over_relaxation_time_1e10_W_per_m_K2_s": {"300 K": 32, "600 K": 38, "900 K": 39}, "doping_at_that_power_factor_per_cm3": {"300 K": 1e+21, "600 K": 1e+21, "900 K": 1e+21}, "seebeck_coefficient_at_that_power_factor_microvolt_per_K": {"300 K": 210, "600 K": 273, "900 K": 313}, "gap_of_these_bands_eV": 6.04}, "structure": {"cell": {"a": 5.653, "c": 14.361}, "sites": [["Ca", "6a", 0, 0, 0], ["Zr", "6a", 0, 0, 0.2253], ["O", "18b", 0.075, 0.3481, 0.2942]], "relaxed_in": "r²SCAN", "starting_structure": "a calculated one from the Open Quantum Materials Database"}, "ground_state": {"method": "r²SCAN", "program": "dft", "energy_above_hull_meV_per_atom": 12, "magnetic_order": "none"}, "notes_on_the_results": {"notes": ["The bands are r²SCAN's, corrected by a fit to HSE06's own levels at 42 k-points. Near the edges the fit misses a point that is left out of it by about 4 meV, on average.", "The bands have a gap of 6.04 eV, against a gap of 4.94 eV in r²SCAN with spin–orbit coupling.", "Within 0.3 eV of their top, the valence bands have maxima at a point near k = (0.14, 0.43, 1) (6 valleys, in one spin–orbit branch), at a point near k = (0.13, 0.43, 0.99) (3 valleys, in one spin–orbit branch, 0.01 eV lower), at a point near k = (0.2, 0, 0.52) (6 valleys, in one spin–orbit branch, 0.07 eV lower), at a point near k = (0.35, 0, 0.35) (6 valleys, 0.10 eV lower) and further off at other points. Here k is in the reciprocal axes of the conventional cell. Valleys with a barrier of under 15 meV between them count as one. Where the coupling parts the spins, a valley that is named for a point may lie beside it.", "The highest power factor is sought among the dopings of 10¹⁷ to 10²¹ per cm³ that give the coefficient the carriers' own sign, and leave the Fermi level within 0.5 eV of the gap. At 300, 600 and 900 K it is still rising at one of those limits.", "The remaining notes are on the crystal's structure and ground state.", "The crystal lies 12 meV per atom above another structure of this formula, a measured one (COD 1532747) in space group Pnma."]}, "run_times": {"this_property": ["r²SCAN+SOC single point with band energies, 3 runs (10 atoms, 4×4×4 k-mesh): from 12 s (bands at 44 k-points) to 19 s (bands at 87 k-points) on 16 vCPUs (AMD EPYC), summing to 48 s.", "r²SCAN+SOC single point with band energies (10 atoms, 4×4×4 k-mesh, bands at 10 k-points): 19 s on 4 vCPUs (AMD EPYC).", "Gaussian-process model of a hybrid's correction to the bands, 3 runs: 1 to 2 s each on 4 vCPUs (AMD EPYC), summing to 4 s.", "HSE06+SOC single point with band energies, 2 runs (10 atoms, 50 k-points, light settings): 1.9 min (bands at 14 k-points) and 2.0 min (bands at 18 k-points) on 16 vCPUs (AMD EPYC).", "BoltzTraP2, band interpolation and Boltzmann transport (10 atoms, 26 bands, 177 irreducible k-points): 8 s on 4 vCPUs (AMD EPYC).", "BoltzTraP2, band interpolation and search for valleys (10 atoms, 26 bands, 177 irreducible k-points): 3 s on 4 vCPUs (AMD EPYC).", "Together these used 78 vCPU-minutes."]}}